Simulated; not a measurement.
{"material": "amorphous SiO₂/largely crystalline HfO₂ with an oxide layer of 50% Ce and 50% Yb, at 3.6×10¹⁴ cations/cm²", "family": "thinner and thicker dipole layers between amorphous silica and largely crystalline hafnia", "design": {"dopant": "Ce", "codopant": "Yb", "share": 50, "cations": 4}, "added_cations_1e14_per_cm2": {"Ce": 1.81, "Yb": 1.81}, "method": "Learned potentials made this structure. NEP89 quenched the two films, and PET-MAD relaxed them, and then, with every mass set to 25 u, melted the middle of the stack at 5000 K, held it at 3200 K for 4.5 ps, cooled it to 1400 K in 9 ps and then to 100 K, and relaxed it. r²SCAN in VASP at 420 eV (PAW, Γ point, dipole correction) then relaxed it for up to 12 steps, towards 0.12 eV/Å. Atoms tagged 0 stayed where the potentials put them, and those tagged 2 moved as one body. A threshold shift is the vacuum step of a blank, which is the same stack with a layer of HfO₂, less this stack's. The learned potential is poor for open 4f shells, so it melted Lu in place of Yb, and only the DFT relaxation tells the two apart. There Yb is trivalent, with its 4f electrons held in the core, so their levels are left out of the gap. Our DFT code has no PAW file of Eu, Gd or Yb with 4f in the core, so VASP calculated these cells. The undoped ones are our DFT code's. The blank's layer has as many cations as this one. What HSE06 adds to the blank is taken from a blank with eight. No cell was tested for whether bonds still join the silica to the hafnia.", "check_against_measurements": "At this dose the method failed its check. With La, Al and Y, mean shifts from the blank were 0.165 V off, where predicting no shift gives 0.166, though the three came out in the measured order. From the stack with no layer, which wasn't the check's zero, they were 0.05 V off. The measured values were interpolated or scaled from other doses, and the other elements and quantities are unchecked at this one. No measured shift was compared for Ce. No measured shift was compared for Yb.", "limits": "There is no silicon channel, gate metal or fixed charge, and the layer was put at the interface by hand. The potentials have no explicit long-range electrostatics. PET-MAD's energies favour large dipoles more than r²SCAN's do, so it probably exaggerates differences between layers. The slab's free faces can set its gap. The melt's height is fixed by an assumed volume for each oxide, which the added thickness mostly repeats.", "note": "This is one small glass. Its step scatters from glass to glass by 0.6 to 1.2 V, depending on the layer, so only the mean of many is a prediction. A state's shares are of its weight inside VASP's PAW spheres, and another division would give other shares.", "zero_of_the_shifts": "The blank only adds HfO₂ to HfO₂, which should shift nothing, yet its vacuum step lies 0.21 ± 0.05 V from that of the stack with no layer, for an unknown cause. So the zero of these shifts is unsure by about that much, and those from the blank were mostly more negative than the measured ones.", "threshold_shift_of_all_cells_V": {"mean": -0.228, "standard_error": 0.074, "cells": 122, "mean_from_the_stack_with_no_layer": -0.015}, "r2SCAN": {"vacuum_step_hafnia_less_silica_eV": -1.062, "slab_gap_eV": 0.834, "highest_filled_state_shares": {"O": 0.92, "Si": 0.0, "Hf": 0.08, "Yb": 0.0, "Ce": 0.0}, "lowest_empty_state_shares": {"O": 0.01, "Si": 0.0, "Hf": 0.0, "Yb": 0.0, "Ce": 0.99}, "threshold_shift_V": -0.329, "largest_force_left_eV_per_angstrom": 0.101, "dopants": {"Ce": {"effective_coordination_number": 4.67, "oxygen_bond_angstrom": 2.24, "share_of_its_oxygens_on_Si": 0.8, "share_of_its_oxygens_on_Hf": 0.4}, "Yb": {"effective_coordination_number": 6.17, "oxygen_bond_angstrom": 2.25, "share_of_its_oxygens_on_Si": 0.17, "share_of_its_oxygens_on_Hf": 1.0}}, "Si_O_Si_bridges": 40, "oxygens_on_one_Si": 16, "O_O_bonds": 0}, "structure_from_the_learned_potentials": {"cell_angstrom": [10.5, 10.5, 28.0], "elements": "O O O O O O O O O O Si O O Si O Si O Si Si Si O O Si O Si Si O O O O O O O O O Si Si Si Si O O O O Si Si Si Si O O O O O O Si O Si Si Si O Si Si O O O Si O O O O O O O O O Hf O O Hf O O O O Hf Hf O Hf Hf O O O O O O O Hf Hf Hf O O O Hf O O O O Hf O O O O O Hf Hf O O O O Hf O O O Hf Hf O O Hf Hf O O O Hf O Hf O O Hf Hf O Hf O Hf O O O O Yb Yb Ce Ce O O O O O O", "tags": "11111101011001100110110011000111111010000000110010101101010001010100000021221212222211112112111112211221111222121222221121212211222221111121221111111111111", "positions_angstrom": [[1.591, 6.397, 12.22], [4.061, 7.145, 15.708], [9.797, 10.119, 10.965], [1.474, 0.404, 9.692], [9.558, 4.88, 11.24], [10.458, 7.691, 14.202], [4.453, 9.65, 6.779], [4.638, 6.501, 18.02], [8.537, 1.467, 6.33], [8.364, 7.126, 10.442], [3.104, 5.813, 11.895], [7.376, 3.233, 5.017], [0.946, 4.693, 7.019], [3.79, 2.752, 12.158], [6.007, 0.296, 10.701], [6.876, 3.673, 8.941], [5.668, 2.308, 6.542], [6.367, 1.313, 11.948], [1.618, 1.938, 10.226], [7.638, 4.477, 6.058], [7.442, 4.714, 10.002], [7.005, 2.119, 9.346], [7.037, 1.801, 5.802], [3.736, 7.984, 8.838], [1.624, 0.992, 15.661], [10.476, 10.286, 9.512], [4.227, 7.091, 6.431], [0.634, 2.072, 6.611], [2.06, 8.692, 6.912], [6.023, 0.333, 13.219], [3.131, 4.225, 12.097], [3.732, 6.089, 10.44], [7.89, 1.898, 12.164], [0.481, 2.153, 11.387], [7.237, 6.062, 12.57], [10.15, 5.696, 7.043], [7.197, 7.359, 11.559], [1.544, 3.213, 7.348], [5.978, 0.838, 9.189], [6.539, 0.26, 5.425], [0.088, 8.867, 8.745], [5.784, 6.479, 8.408], [7.687, 3.846, 7.556], [4.573, 2.698, 7.668], [3.657, 6.026, 14.61], [4.794, 7.019, 9.616], [0.469, 8.68, 7.163], [9.09, 5.178, 5.918], [5.786, 7.578, 10.762], [5.279, 3.87, 8.583], [1.235, 7.964, 16.882], [10.352, 9.984, 6.387], [3.052, 1.961, 10.968], [6.957, 9.536, 13.639], [9.738, 0.863, 8.517], [0.779, 6.4, 13.661], [5.798, 6.813, 6.8], [8.842, 5.639, 10.007], [4.536, 1.378, 8.624], [9.944, 0.983, 6.917], [3.575, 8.362, 7.249], [4.06, 6.4, 13.092], [6.461, 5.6, 5.971], [3.64, 2.211, 13.653], [6.073, 9.755, 6.642], [5.406, 2.637, 11.817], [9.519, 5.755, 8.536], [6.605, 8.215, 6.49], [3.15, 3.108, 7.007], [6.627, 10.364, 8.058], [1.504, 2.949, 8.936], [10.481, 7.232, 6.646], [4.677, 1.34, 21.165], [9.883, 5.478, 19.362], [1.175, 8.061, 22.555], [1.172, 9.315, 20.972], [8.374, 0.929, 17.153], [6.424, 5.477, 21.455], [1.473, 4.964, 17.053], [1.177, 6.59, 21.167], [6.423, 4.102, 22.925], [8.171, 9.317, 20.972], [9.924, 5.478, 21.455], [4.677, 2.81, 22.557], [8.252, 10.41, 14.257], [10.345, 4.233, 15.823], [4.596, 8.418, 19.123], [9.541, 6.079, 16.501], [8.174, 6.593, 21.165], [9.693, 3.548, 17.618], [9.034, 2.944, 14.769], [1.178, 4.064, 20.975], [7.047, 6.116, 16.822], [2.701, 7.73, 18.962], [9.85, 7.945, 16.158], [2.649, 6.611, 17.257], [10.246, 1.59, 17.747], [2.926, 1.662, 22.982], [2.924, 4.103, 22.933], [6.437, 3.037, 14.519], [8.037, 9.694, 18.517], [9.92, 1.664, 22.982], [2.927, 6.914, 22.983], [4.074, 4.616, 15.232], [1.099, 0.494, 14.208], [6.058, 7.769, 16.45], [9.853, 0.152, 19.228], [6.424, 9.354, 22.93], [8.175, 1.345, 21.156], [4.675, 6.592, 21.163], [1.244, 2.322, 18.794], [9.922, 0.227, 21.456], [0.926, 4.227, 18.881], [6.423, 6.911, 22.982], [9.925, 6.913, 22.981], [4.681, 9.316, 20.97], [4.672, 4.065, 20.974], [2.924, 0.228, 21.455], [3.146, 10.308, 19.244], [4.838, 9.199, 17.355], [1.174, 1.34, 21.172], [4.804, 4.619, 18.815], [4.676, 8.061, 22.555], [6.324, 0.096, 19.252], [2.925, 9.354, 22.924], [8.175, 2.811, 22.551], [4.614, 2.681, 15.324], [5.811, 1.152, 16.144], [8.175, 4.069, 20.969], [6.429, 1.66, 22.979], [8.174, 8.062, 22.556], [9.923, 4.105, 22.926], [6.427, 0.225, 21.454], [6.766, 7.961, 18.758], [3.17, 1.192, 16.098], [7.57, 1.532, 15.346], [8.175, 6.353, 18.445], [2.007, 6.116, 14.743], [1.175, 2.813, 22.559], [0.836, 2.412, 15.969], [2.926, 5.475, 21.459], [9.92, 9.355, 22.927], [2.845, 5.081, 19.252], [9.501, 8.109, 18.412], [7.969, 8.805, 16.582], [4.586, 0.844, 17.916], [1.191, 9.259, 18.734], [10.032, 0.77, 12.707], [8.228, 4.19, 12.83], [0.853, 0.078, 16.848], [6.607, 5.262, 19.368], [6.221, 8.519, 14.607], [4.697, 3.088, 17.626], [7.511, 8.74, 12.347], [10.298, 5.101, 13.902]]}, "structure_after_r2SCAN": {"cell_angstrom": [10.5, 10.5, 28.0], "elements": "O O O O O O O O O O Si O O Si O Si O Si Si Si O O Si O Si Si O O O O O O O O O Si Si Si Si O O O O Si Si Si Si O O O O O O Si O Si Si Si O Si Si O O O Si O O O O O O O O O Hf O O Hf O O O O Hf Hf O Hf Hf O O O O O O O Hf Hf Hf O O O Hf O O O O Hf O O O O O Hf Hf O O O O Hf O O O Hf Hf O O Hf Hf O O O Hf O Hf O O Hf Hf O Hf O Hf O O O O Yb Yb Ce Ce O O O O O O", "tags": "11111101011001100110110011000111111010000000110010101101010001010100000021221212222211112112111112211221111222121222221121212211222221111121221111111111111", "positions_angstrom": [[1.604, 6.454, 12.097], [4.103, 7.294, 15.58], [9.862, 10.143, 10.976], [1.506, 0.408, 9.667], [9.542, 4.968, 11.255], [10.53, 7.804, 14.095], [4.453, 9.65, 6.779], [4.763, 6.657, 17.859], [8.537, 1.467, 6.33], [8.309, 7.164, 10.365], [3.111, 5.843, 11.808], [7.376, 3.233, 5.017], [0.946, 4.693, 7.019], [3.838, 2.81, 12.113], [6.032, 0.332, 10.717], [6.876, 3.673, 8.941], [5.668, 2.308, 6.542], [6.438, 1.408, 11.904], [1.674, 1.938, 10.205], [7.638, 4.477, 6.058], [7.45, 4.708, 10.004], [7.01, 2.119, 9.338], [7.037, 1.801, 5.802], [3.736, 7.984, 8.838], [1.764, 1.145, 15.559], [10.501, 10.295, 9.501], [4.227, 7.091, 6.431], [0.634, 2.072, 6.611], [2.06, 8.692, 6.912], [6.167, 0.469, 13.233], [3.13, 4.259, 12.05], [3.761, 6.037, 10.356], [7.958, 1.993, 12.12], [0.546, 2.175, 11.368], [7.198, 6.146, 12.52], [10.15, 5.696, 7.043], [7.172, 7.432, 11.502], [1.544, 3.213, 7.348], [5.978, 0.838, 9.189], [6.539, 0.26, 5.425], [0.088, 8.867, 8.745], [5.784, 6.479, 8.408], [7.687, 3.846, 7.556], [4.573, 2.698, 7.668], [3.719, 6.162, 14.489], [4.796, 7.025, 9.597], [0.469, 8.68, 7.163], [9.09, 5.178, 5.918], [5.749, 7.651, 10.739], [5.279, 3.87, 8.583], [1.305, 8.062, 16.769], [10.352, 9.984, 6.387], [3.105, 1.968, 10.951], [7.06, 9.612, 13.567], [9.738, 0.863, 8.517], [0.82, 6.494, 13.55], [5.798, 6.813, 6.8], [8.819, 5.671, 9.993], [4.536, 1.378, 8.624], [9.944, 0.983, 6.917], [3.575, 8.362, 7.249], [4.089, 6.49, 12.955], [6.461, 5.6, 5.971], [3.733, 2.316, 13.626], [6.073, 9.755, 6.642], [5.452, 2.71, 11.755], [9.519, 5.755, 8.536], [6.605, 8.215, 6.49], [3.15, 3.108, 7.007], [6.627, 10.364, 8.058], [1.504, 2.949, 8.936], [10.481, 7.232, 6.646], [4.796, 1.5, 20.981], [10.001, 5.617, 19.191], [1.294, 8.221, 22.37], [1.291, 9.475, 20.787], [8.495, 1.048, 16.973], [6.542, 5.636, 21.27], [1.567, 5.096, 16.91], [1.296, 6.749, 20.983], [6.542, 4.261, 22.74], [8.29, 9.477, 20.788], [10.043, 5.638, 21.27], [4.795, 2.969, 22.372], [8.388, 10.45, 14.169], [10.469, 4.371, 15.721], [4.718, 8.54, 18.984], [9.633, 6.194, 16.392], [8.293, 6.752, 20.98], [9.792, 3.676, 17.47], [9.122, 3.025, 14.653], [1.297, 4.223, 20.79], [7.155, 6.24, 16.687], [2.83, 7.892, 18.81], [9.928, 8.055, 16.054], [2.742, 6.746, 17.147], [10.339, 1.727, 17.596], [3.045, 1.822, 22.798], [3.043, 4.262, 22.749], [6.55, 3.19, 14.405], [8.153, 9.816, 18.383], [10.039, 1.823, 22.798], [3.045, 7.073, 22.798], [4.204, 4.768, 15.105], [1.25, 0.607, 14.11], [6.14, 7.876, 16.364], [9.962, 0.295, 19.059], [6.543, 9.513, 22.746], [8.294, 1.504, 20.972], [4.794, 6.751, 20.979], [1.324, 2.47, 18.632], [10.041, 0.387, 21.271], [1.037, 4.365, 18.73], [6.542, 7.07, 22.797], [10.043, 7.072, 22.796], [4.8, 9.476, 20.785], [4.791, 4.224, 20.789], [3.043, 0.387, 21.27], [3.244, 10.478, 19.096], [4.95, 9.351, 17.234], [1.292, 1.499, 20.987], [4.92, 4.78, 18.662], [4.795, 8.221, 22.37], [6.456, 0.25, 19.091], [3.044, 9.514, 22.739], [8.293, 2.971, 22.366], [4.726, 2.842, 15.261], [5.928, 1.326, 16.047], [8.294, 4.229, 20.784], [6.548, 1.82, 22.795], [8.293, 8.221, 22.371], [10.042, 4.264, 22.742], [6.546, 0.384, 21.27], [6.866, 8.094, 18.609], [3.294, 1.368, 16.032], [7.656, 1.622, 15.204], [8.289, 6.479, 18.311], [2.065, 6.183, 14.604], [1.293, 2.972, 22.375], [0.95, 2.558, 15.811], [3.044, 5.634, 21.275], [10.038, 9.514, 22.743], [2.955, 5.253, 19.064], [9.586, 8.242, 18.272], [8.055, 8.919, 16.462], [4.709, 0.98, 17.82], [1.325, 9.413, 18.578], [10.116, 0.822, 12.689], [8.216, 4.287, 12.86], [0.985, 0.233, 16.732], [6.71, 5.419, 19.206], [6.295, 8.614, 14.522], [4.807, 3.246, 17.489], [7.544, 8.819, 12.253], [10.315, 5.218, 13.819]]}, "run_times": ["melt and quench of 2 cells with the learned potential PET-MAD, 64 runs (155 atoms): 1,972 to 4,486 s each on 4 vCPUs (AMD EPYC, Intel Xeon).", "r²SCAN relaxation in VASP, 128 runs (155 atoms): 1,279 to 12,850 s each on 16 vCPUs (AMD EPYC, Intel Xeon).", "HSE06 single point in VASP, 4 runs (155 atoms): 1,274 to 2,523 s each on 16 vCPUs (AMD EPYC, Intel Xeon)."]}